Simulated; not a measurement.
{"formula": "NaCu3TiSe4", "space_group": "P-43m", "property": "band gap", "method": {"name": "HSE06, without phonons or spin–orbit coupling, but for the values that name the coupling", "program": "dft", "known_error": "In our tests on nine compounds of Cu with an early transition metal, HSE06 was usually too wide, by 0.3 eV on average, and in two such oxides of Ag it was within 0.25."}, "notes": ["HSE06's band edges were sought on its k-mesh, at points where the ground state's bands lie at or near their edges, and where its own levels pointed to a narrower gap. So a place that symmetry doesn't fix is usually taken from those bands, and is only rough.", "Coordinates of k are in the reciprocal axes of the conventional cell."], "structure": {"cell": {"a": 5.859}, "sites": [["Na", "1a", 0, 0, 0], ["Cu", "3c", 0, 0.5, 0.5], ["Ti", "1b", 0.5, 0.5, 0.5], ["Se", "4e", 0.2661, 0.2661, 0.2661]], "relaxed_in": "r²SCAN", "starting_structure": "a calculated one from the Materials Project"}, "values": {"band_gap_eV": 2.38, "gap_type": "indirect", "valence_top_at": "R", "conduction_bottom_at": "X", "least_direct_gap_eV": 2.78, "least_direct_gap_at": "near k = (0.5, 0.5, 0.17)", "band_gap_with_spin_orbit_eV": 2.37}, "ground_state": {"method": "r²SCAN", "program": "dft", "energy_above_hull_meV_per_atom": 0, "band_gap_eV": 1.57, "magnetic_order": "none"}, "notes_on_the_results": {"notes": ["The gap with spin–orbit coupling is HSE06's, less the 0.01 eV that the coupling takes from the gap in r²SCAN on this structure."]}, "run_times": {"this_property": ["HSE06 single point with band energies (9 atoms, 54 k-points, bands at 4 k-points): 38 s on 16 vCPUs (Intel Xeon).", "r²SCAN+SOC single point with band energies (9 atoms, 54 k-points, with a search for the band edges over many further k-points): 30 s on 16 vCPUs (Intel Xeon).", "Together these used 18 vCPU-minutes.", "Of these, the runs added for a study of the band edges with spin–orbit coupling (methods run: r²SCAN+SOC) used 8.0 vCPU-minutes.", "A calculation may also rest on runs that weren't added for it."]}}